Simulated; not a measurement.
{"formula": "Ca2CoAuN", "space_group": "P4/mmm", "property": "electric field gradients and quadrupole couplings", "method": {"name": "r²SCAN", "program": "dft", "known_error": "These runs use the DFT code's usual PAW data, as the ground state did."}, "notes": ["The gradients are for atoms at rest. Vzz is the tensor's principal value of largest size. A coupling is the size of eQVzz/h, for the isotope's tabulated quadrupole moment Q (Stone, IAEA, INDC(NDS)-0833, 2021).", "Spin–orbit coupling is left out, which can move the gradients at and beside Au. In our tests it moved some heavy elements' by next to nothing, and Bi's in Bi₂Se₃ by over half.", "The gradients are those of the magnetic state, whose order, uneven filling of the orbitals or slight distortion can give a site a gradient or an asymmetry that the structure's symmetry forbids. Where it makes a site's atoms differ, the largest is given. An NQR line leaves out the hyperfine field of that order, which would split it.", "The remaining notes are on the crystal's structure and ground state.", "r²SCAN can give a metal moments that are too large, or that the real one lacks, and can choose the wrong order."], "caution": "Some of these results are doubtful; see the notes after them.", "values": {"sites": {"Ca": {"Vzz_1e21_V_per_m2": -4.42, "asymmetry": 0.11, "isotope": "43Ca", "quadrupole_coupling_size_MHz": 4.36, "highest_NQR_line_MHz": 0.934}, "Co": {"Vzz_1e21_V_per_m2": 1.24, "asymmetry": 0.0, "isotope": "59Co", "quadrupole_coupling_size_MHz": 12.6, "highest_NQR_line_MHz": 2.69}, "Au": {"Vzz_1e21_V_per_m2": -6.82, "asymmetry": 0.0, "Vzz_axis": "along c", "isotope": "197Au", "quadrupole_coupling_size_MHz": 90.2, "highest_NQR_line_MHz": 45.1}, "N": {"Vzz_1e21_V_per_m2": -2.43, "asymmetry": 0.0, "isotope": "14N", "quadrupole_coupling_size_MHz": 1.2, "highest_NQR_line_MHz": 0.902}}}, "structure": {"cell": {"a": 5.029, "c": 3.548}, "sites": [["Ca", "2e", 0, 0.5, 0.5], ["Co", "1a", 0, 0, 0], ["Au", "1c", 0.5, 0.5, 0], ["N", "1b", 0, 0, 0.5]], "relaxed_in": "r²SCAN", "starting_structure": "a calculated one from the Open Quantum Materials Database"}, "ground_state": {"method": "r²SCAN", "program": "dft", "energy_above_hull_meV_per_atom": 28, "magnetic_order": "antiferromagnetic"}, "notes_on_the_results": {"notes": ["At Au, a coarser mesh of k-points changes the gradient by 9%.", "By Löwdin's projections in the DFT code, Au's d orbitals hold 9.71 electrons, and dxy + dx²−y² − (dxz + dyz)/2 − dz² is +0.01, with z along the axis of Vzz. These counts move charge from anions to cations, so they compare only between sites with like neighbours, and to about 0.03 electron. A positive imbalance makes Vzz more positive, but uneven p orbitals, which aren't counted, often outweigh it.", "The gradient at Au is less sure than the known error says. Those of linear gold(I) were 11 to 38% too small, and those of square-planar gold(III) up to 1.9 mm/s off, most of all where the measured one is near zero.", "At Ca, Co and N, a coarser mesh of k-points may change the gradient by up to a quarter, or by 0.04 × 10²¹ V/m² where it is small."]}, "run_times": {"this_property": ["r²SCAN single point with electric field gradients (10 atoms, 2,048 k-points, spin-polarised): 20 s on 16 vCPUs (AMD EPYC).", "r²SCAN single point with electric field gradients on a coarser k-mesh as a check (10 atoms, 972 k-points, spin-polarised): 73 s on 4 vCPUs (Intel Xeon).", "r²SCAN single point (10 atoms, 512 k-points, spin-polarised): 19 s on 16 vCPUs (AMD EPYC).", "Together these used 15 vCPU-minutes."]}}